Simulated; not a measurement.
{"formula": "Ag2Se", "space_group": "Pnma", "property": "Seebeck coefficient against doping and temperature", "of": {"carriers": "electrons"}, "method": {"name": "Boltzmann equation at a constant relaxation time, on r²SCAN's bands with spin–orbit coupling", "program": "The DFT code and BoltzTraP2 26.3.1", "known_error": "In our tests on six undoped semimetals at 300 K, it had the wrong sign in four, and missed the measured coefficients by 9 to 177 μV/K. In later tests with the DFT code on ScAs and WSi₂, whose bands overlap by over 1 eV, it had the right signs, and missed their small coefficients by up to 7 μV/K. In our tests on 18 doped crystals with gaps under 1 eV in r²SCAN, it missed 76 measured coefficients by 24 μV/K in the median, and nine in ten by under 100."}, "notes": ["BoltzTraP2 interpolated the bands from 549 k-points that symmetry leaves distinct, and misses further points near the edges by about 1 meV.", "Each mass is that of one parabolic band with as many electrons and the same conductivity or Seebeck coefficient. Those are of the electrons alone, and count the undoped crystal's own among them.", "The values without an axis are for grains of all orientations side by side.", "While one sign of carrier conducts, the coefficient depends on how the relaxation time changes with energy, and not on its length. The second set of values has scattering in proportion to the density of states, which in doped crystals missed measurements by more, nearly always falling short, and sometimes had the wrong sign.", "Doping only moves the Fermi level in the static crystal's bands, which is crude at 10²¹ per cm³. Phonon drag and polarons are left out, and whether the crystal can be so doped or so heated isn't calculated.", "The remaining notes are on the crystal's structure and ground state.", "r²SCAN puts Cu's and Ag's filled d levels too high, so such a compound's gap is typically 0.6 to 1.1 eV too narrow, and can close."], "caution": "Some of these results are doubtful; see the notes after them.", "structure": {"cell": {"a": 7.163, "b": 4.887, "c": 6.993}, "sites": [["Ag", "4c", 0.0763, 0.25, 0.2012], ["Ag", "4c", 0.3899, 0.25, 0.9292], ["Se", "4c", 0.2823, 0.25, 0.5307]], "relaxed_in": "r²SCAN", "starting_structure": "a calculated one from the Open Quantum Materials Database"}, "values": {"net_doping_per_cm3": [1e+18, 1e+19, 1e+20, 1e+21], "seebeck_coefficient_microvolt_per_K": {"300 K": [-2, -106, -58, null], "600 K": [18, -5, -87, null], "900 K": [14, 4, -66, null]}, "seebeck_coefficient_with_scattering_by_density_of_states_microvolt_per_K": {"300 K": [-178, -160, -47, null], "600 K": [-139, -136, -84, null], "900 K": [-120, -119, -94, null]}, "seebeck_coefficient_by_axis_microvolt_per_K": {"a": {"300 K": [-141, -170, -59, null], "600 K": [-88, -99, -98, null], "900 K": [-72, -77, -98, null]}, "b": {"300 K": [107, -47, -58, null], "600 K": [72, 47, -79, null], "900 K": [49, 39, -48, null]}, "c": {"300 K": [41, -71, -55, null], "600 K": [90, 64, -75, null], "900 K": [85, 74, -31, null]}}, "conductivity_over_relaxation_time_1e18_per_ohm_m_s": {"300 K": [1.0, 1.4, 8.4, null], "600 K": [4.6, 4.7, 8.8, null], "900 K": [9.2, 9.2, 11, null]}, "conductivity_over_relaxation_time_by_axis_1e18_per_ohm_m_s": {"a": {"300 K": [1.1, 1.7, 13, null], "600 K": [5.2, 5.6, 13, null], "900 K": [11, 11, 16, null]}, "b": {"300 K": [0.89, 0.98, 5.8, null], "600 K": [3.8, 3.8, 6.1, null], "900 K": [7.2, 7.2, 8.2, null]}, "c": {"300 K": [1.2, 1.4, 6.8, null], "600 K": [4.9, 4.8, 7.4, null], "900 K": [9.5, 9.4, 10, null]}}, "undoped_seebeck_coefficient_microvolt_per_K": {"300 K": 16, "600 K": 21, "900 K": 15}, "undoped_seebeck_coefficient_with_scattering_by_density_of_states_microvolt_per_K": {"300 K": -177, "600 K": -139, "900 K": -121}, "undoped_seebeck_coefficient_by_axis_microvolt_per_K": {"a": {"300 K": -132, "600 K": -87, "900 K": -71}, "b": {"300 K": 126, "600 K": 75, "900 K": 50}, "c": {"300 K": 60, "600 K": 93, "900 K": 86}}, "undoped_conductivity_over_relaxation_time_1e18_per_ohm_m_s": {"300 K": 1.0, "600 K": 4.6, "900 K": 9.2}, "undoped_conductivity_over_relaxation_time_by_axis_1e18_per_ohm_m_s": {"a": {"300 K": 1.0, "600 K": 5.2, "900 K": 11}, "b": {"300 K": 0.91, "600 K": 3.8, "900 K": 7.2}, "c": {"300 K": 1.2, "600 K": 4.9, "900 K": 9.5}}, "undoped_carriers_of_each_sign_per_cm3": {"300 K": 6.6e+18, "600 K": 3.4e+19, "900 K": 7.4e+19}, "fermi_level_above_the_conduction_band_bottom_eV": {"300 K": [-0.01, 0.01, 0.14, null], "600 K": [0.03, 0.04, 0.14, null], "900 K": [0.07, 0.08, 0.15, null]}, "conductivity_mass_in_electron_masses": {"300 K": [0.3, 0.3, 0.34, null], "600 K": [0.33, 0.33, 0.34, null], "900 K": [0.34, 0.34, 0.35, null]}, "seebeck_mass_in_electron_masses": {"300 K": [0.5, 0.5, 0.42, null], "600 K": [0.44, 0.44, 0.41, null], "900 K": [0.41, 0.41, 0.4, null]}, "highest_power_factor_over_relaxation_time_1e10_W_per_m_K2_s": {"300 K": 3.9, "600 K": 7.2, "900 K": 13}, "doping_at_that_power_factor_per_cm3": {"300 K": 4e+19, "600 K": 1e+20, "900 K": 5e+20}, "seebeck_coefficient_at_that_power_factor_microvolt_per_K": {"300 K": -107, "600 K": -79, "900 K": -58}, "gap_of_these_bands_eV": 0.08}, "ground_state": {"method": "r²SCAN", "program": "dft", "energy_above_hull_meV_per_atom": 9, "magnetic_order": "none"}, "notes_on_the_results": {"notes": ["The undoped crystal's own electrons and holes change the coefficient by 10 μV/K or more up to 10¹⁹ per cm³ at 300 K, up to 10²⁰ at 600 K and up to 10²⁰ at 900 K, and the second set's often at heavier doping and lower temperature too. Those values, of which some even have their sign reversed, hang on the gap, and on giving electrons and holes the same relaxation time. r²SCAN usually makes a gap too narrow. HSE06 gives these bands a gap of 0.28 eV.", "The bands have a gap of 0.08 eV, against a gap of 0.08 eV without spin–orbit coupling. A narrow gap or an overlap can change much with the method, and these results with it.", "Within 0.3 eV of their bottom, the conduction bands have minima at a point near k = (0, 0.04, 0.1) (2 valleys). Here k is in the reciprocal axes of the conventional cell. Valleys with a barrier of under 15 meV between them count as one.", "The undoped values hang on the gap, and the coefficient above all on the assumption that electrons and holes have the same relaxation time. At 300, 600 and 900 K the two sets disagree even in its sign, so the bands alone don't settle it.", "A null Seebeck coefficient at one doping is where the Fermi level would lie over 0.5 eV beyond the gap, which wasn't calculated.", "The highest power factor is sought among the dopings of 10¹⁷ to 10²¹ per cm³ that give the coefficient the carriers' own sign, and leave the Fermi level within 0.5 eV of the gap. At 900 K it is still rising at one of those limits. At 600 and 900 K its coefficient is under 100 μV/K in size, so the carriers' own conduction of heat would leave a poor thermoelectric.", "The remaining notes are on the crystal's structure and ground state.", "The crystal lies 9 meV per atom above another structure of this formula, a measured one (COD 2230972) in space group P2_12_12_1."]}, "run_times": {"this_property": ["r²SCAN+SOC single point with band energies, 5 runs (12 atoms, 72 k-points): from 23 s (bands at 39 k-points) to 69 s (bands at 171 k-points) on 16 vCPUs (AMD EPYC), summing to 4.1 min.", "BoltzTraP2, band interpolation and Boltzmann transport (12 atoms, 9 bands, 549 irreducible k-points): 12 s on 4 vCPUs (AMD EPYC).", "BoltzTraP2, band interpolation and search for valleys (12 atoms, 9 bands, 549 irreducible k-points): 10 s on 4 vCPUs (AMD EPYC).", "Together these used 67 vCPU-minutes."]}}